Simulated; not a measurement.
{"material": "amorphous SiO₂/largely crystalline HfO₂ with an oxide layer of 75% Mg and 25% Sc", "family": "dipole layers between amorphous silica and largely crystalline hafnia", "design": {"dopant": "Mg", "codopant": "Sc", "share": 25}, "added_cations_1e14_per_cm2": {"Mg": 5.44, "Sc": 1.81}, "method": "Learned potentials made this structure. NEP89 quenched the two films, and PET-MAD relaxed them, and then, with every mass set to 25 u, melted the middle of the stack at 5000 K, held it at 3200 K for 4.5 ps, cooled it to 1400 K in 9 ps and then to 100 K, and relaxed it. r²SCAN at 500 eV (PAW, Γ point, dipole correction) then relaxed it for up to 12 steps, towards 0.12 eV/Å. Atoms tagged 0 stayed where the potentials put them, and those tagged 2 moved as one body. The undoped stacks' and crystalline oxides' values were calculated beforehand in the DFT code, with the same PAW files. A threshold shift is the vacuum step of a blank, which is the same stack with a layer of HfO₂, less this stack's.", "check_against_measurements": "This method missed its check: for six elements, differences between mean shifts were 0.32 V off, where 0.25 was allowed and predicting no change gives 0.44. That supports a large change's direction, and not its size. The other quantities are unchecked. Measured with Sc alone, in other stacks: −0.05 V for a whole film of its oxide, with fixed charge taken out (Adachi et al., ECS Transactions 11(4), 157, 2007).", "limits": "There is no silicon channel, gate metal or fixed charge, and the layer was put at the interface by hand. The potentials have no explicit long-range electrostatics. PET-MAD's energies favour large dipoles more than r²SCAN's do, so it probably exaggerates differences between layers. The slab's free faces can set its gap. The melt's height is fixed by an assumed volume for each oxide, which the added thickness mostly repeats.", "note": "This is one small glass. Its step scatters from glass to glass by 0.6 to 1.2 V, depending on the layer, so only the mean of many is a prediction. A state's shares are as the DFT code divides it among the atoms, and another division would give other shares.", "zero_of_the_shifts": "The blank only adds HfO₂ to HfO₂, which should shift nothing, yet its vacuum step lies 0.26 ± 0.05 V from that of the stack with no layer, for an unknown cause. So the zero of these shifts is unsure by about that much, and those from the blank were mostly more negative than the measured ones.", "threshold_shift_of_all_cells_V": {"mean": -0.385, "standard_error": 0.079, "cells": 128, "mean_from_the_stack_with_no_layer": -0.121}, "r2SCAN": {"vacuum_step_hafnia_less_silica_eV": -3.159, "slab_gap_eV": 2.399, "highest_filled_state_shares": {"Si": 0.04, "O": 0.95, "Hf": 0.0, "Mg": 0.01, "Sc": 0.0}, "lowest_empty_state_shares": {"Si": 0.0, "O": 0.39, "Hf": 0.61, "Mg": 0.0, "Sc": 0.0}, "threshold_shift_V": 1.138, "largest_force_left_eV_per_angstrom": 0.084, "dopants": {"Mg": {"effective_coordination_number": 4.0, "oxygen_bond_angstrom": 1.992, "share_of_its_oxygens_on_Si": 0.5, "share_of_its_oxygens_on_Hf": 0.55}, "Sc": {"effective_coordination_number": 4.37, "oxygen_bond_angstrom": 2.028, "share_of_its_oxygens_on_Si": 0.4, "share_of_its_oxygens_on_Hf": 0.6}}, "Si_O_Si_bridges": 43, "oxygens_on_one_Si": 11, "O_O_bonds": 0}, "structure_from_the_learned_potentials": {"cell_angstrom": [10.5, 10.5, 28.0], "elements": "Si O O Si O O Si O O O O O O O O O O O Si Si O Si O O O O Si Si O O Si O O Si Si O Si O Si Si O O O O Si Si O O O O O O O Si Si O O O Si Si Si O O Si O O O Si O O O Si O Hf Hf O Hf O O O Hf O O Hf O O O O O O Hf Hf Hf O O O O Hf O Hf Hf O O Hf Hf O O Hf O Hf Hf O Hf O Hf O Hf O O O O O Hf O O Hf O O O Hf O O O O O O O O O O O Hf O Hf O Mg O O Mg O O Mg O O Mg Mg O O Mg Sc Sc", "tags": "11011001011100100110111101100100010001010000011110010010001101101000101011122212211221222112121122221112122112222112111122112212112121122122111211111111111111111", "positions_angstrom": [[2.865, 9.307, 10.864], [3.42, 6.726, 9.695], [6.627, 9.704, 5.338], [8.575, 0.703, 10.707], [5.994, 8.119, 13.869], [6.718, 4.893, 7.532], [4.509, 2.993, 8.245], [5.89, 2.924, 9.094], [7.6, 8.615, 7.63], [9.352, 10.275, 11.716], [5.211, 5.88, 11.153], [7.603, 10.295, 9.704], [5.556, 5.339, 5.195], [1.045, 4.351, 5.855], [4.005, 9.728, 9.788], [8.348, 3.036, 8.195], [1.243, 9.675, 5.469], [7.412, 4.939, 10.033], [0.651, 5.534, 10.937], [0.204, 8.68, 6.245], [3.376, 8.01, 11.78], [7.356, 1.984, 13.124], [2.807, 10.5, 11.964], [0.583, 6.681, 9.793], [4.457, 6.346, 7.314], [6.003, 2.676, 13.541], [3.638, 6.33, 11.338], [7.862, 9.688, 6.415], [9.864, 2.401, 6.158], [2.277, 5.298, 11.355], [4.021, 10.445, 8.354], [7.293, 3.114, 5.747], [2.915, 6.08, 5.221], [0.424, 2.653, 9.724], [3.371, 5.82, 8.377], [4.822, 3.277, 6.665], [7.117, 3.914, 8.775], [9.691, 1.604, 9.83], [1.555, 5.878, 6.111], [6.756, 6.224, 10.839], [3.652, 4.265, 8.794], [3.831, 10.454, 5.234], [1.917, 5.953, 7.692], [3.85, 1.557, 8.444], [6.113, 4.17, 6.193], [2.046, 1.451, 12.118], [6.832, 7.608, 9.972], [10.436, 5.758, 12.333], [7.496, 0.466, 13.863], [1.891, 1.73, 6.087], [5.171, 9.845, 7.373], [1.62, 1.99, 10.638], [8.015, 0.734, 6.903], [0.844, 2.901, 6.592], [7.152, 6.922, 13.841], [9.223, 9.119, 5.737], [2.683, 10.059, 7.519], [0.941, 3.118, 8.205], [0.301, 8.238, 9.367], [7.782, 8.736, 9.266], [2.395, 0.167, 6.032], [3.75, 5.977, 13.148], [7.778, 9.473, 16.737], [8.362, 2.306, 6.724], [1.425, 9.076, 10.193], [4.749, 7.971, 5.315], [0.517, 7.113, 5.854], [4.431, 6.442, 5.7], [9.261, 8.342, 9.76], [0.293, 8.938, 7.852], [0.09, 4.094, 10.395], [5.069, 9.499, 5.774], [7.408, 7.217, 18.09], [6.622, 2.087, 18.619], [9.229, 0.457, 17.18], [3.667, 9.128, 20.986], [4.784, 7.38, 21.275], [6.15, 0.377, 22.747], [2.076, 7.088, 18.295], [3.666, 5.634, 20.986], [4.782, 0.379, 21.272], [0.846, 3.853, 14.36], [0.103, 2.367, 17.003], [7.448, 9.122, 22.376], [3.667, 2.131, 20.984], [10.219, 3.861, 19.18], [8.918, 5.626, 20.987], [6.194, 2.123, 20.789], [8.592, 0.373, 22.797], [8.039, 2.045, 17.148], [8.861, 7.518, 16.701], [2.199, 9.127, 22.38], [0.649, 5.655, 18.631], [3.343, 3.881, 22.799], [4.967, 3.876, 19.152], [5.274, 2.143, 17.114], [8.592, 3.871, 22.796], [4.782, 3.882, 21.272], [8.597, 7.375, 22.804], [7.444, 2.122, 22.373], [4.018, 0.445, 16.994], [10.013, 0.515, 15.359], [5.034, 7.452, 19.147], [2.197, 2.129, 22.375], [3.826, 7.628, 17.394], [0.901, 3.88, 22.748], [8.919, 9.122, 20.986], [1.018, 8.93, 18.645], [4.832, 0.262, 15.112], [10.036, 7.374, 21.278], [10.032, 3.874, 21.273], [0.948, 9.118, 20.795], [7.447, 5.624, 22.376], [0.144, 0.396, 18.891], [6.518, 9.236, 18.63], [3.348, 7.382, 22.805], [1.14, 2.339, 18.696], [10.204, 7.402, 19.218], [10.276, 8.888, 17.098], [5.163, 0.323, 19.018], [6.195, 9.121, 20.791], [6.155, 7.375, 22.749], [3.843, 3.615, 17.397], [2.04, 4.232, 18.11], [6.151, 3.878, 22.747], [2.196, 5.63, 22.378], [2.969, 1.844, 18.255], [0.944, 2.123, 20.791], [7.436, 4.093, 18.494], [0.932, 2.008, 15.048], [6.195, 5.625, 20.79], [2.713, 9.457, 17.671], [0.945, 5.623, 20.793], [3.684, 7.323, 15.471], [5.23, 9.116, 17.052], [3.343, 0.381, 22.797], [8.916, 2.122, 20.983], [3.816, 3.866, 15.392], [0.905, 7.374, 22.754], [0.901, 0.379, 22.748], [7.752, 0.308, 18.936], [6.205, 5.612, 18.702], [6.622, 5.668, 14.71], [10.033, 0.374, 21.273], [4.758, 5.614, 17.223], [9.746, 4.268, 13.282], [2.979, 2.521, 12.902], [7.485, 6.468, 12.307], [4.35, 2.102, 14.307], [8.389, 7.522, 14.768], [9.786, 5.696, 17.106], [9.058, 3.743, 17.418], [7.552, 1.727, 11.495], [8.778, 2.661, 13.594], [9.503, 0.398, 13.462], [4.012, 7.96, 13.647], [0.828, 1.182, 13.17], [2.672, 1.437, 15.748], [2.384, 4.417, 13.225], [6.502, 9.768, 15.011], [4.698, 5.55, 14.941]]}, "structure_after_r2SCAN": {"cell_angstrom": [10.5, 10.5, 28.0], "elements": "Si O O Si O O Si O O O O O O O O O O O Si Si O Si O O O O Si Si O O Si O O Si Si O Si O Si Si O O O O Si Si O O O O O O O Si Si O O O Si Si Si O O Si O O O Si O O O Si O Hf Hf O Hf O O O Hf O O Hf O O O O O O Hf Hf Hf O O O O Hf O Hf Hf O O Hf Hf O O Hf O Hf Hf O Hf O Hf O Hf O O O O O Hf O O Hf O O O Hf O O O O O O O O O O O Hf O Hf O Mg O O Mg O O Mg O O Mg Mg O O Mg Sc Sc", "tags": "11011001011100100110111101100100010001010000011110010010001101101000101011122212211221222112121122221112122112222112111122112212112121122122111211111111111111111", "positions_angstrom": [[2.837, 9.336, 10.814], [3.415, 6.759, 9.666], [6.627, 9.704, 5.338], [8.554, 0.743, 10.627], [6.008, 8.231, 13.682], [6.718, 4.893, 7.532], [4.509, 2.993, 8.245], [5.884, 2.941, 9.107], [7.6, 8.615, 7.63], [9.263, 10.274, 11.642], [5.223, 5.885, 11.068], [7.586, 10.331, 9.638], [5.556, 5.339, 5.195], [1.045, 4.351, 5.855], [4.01, 9.728, 9.78], [8.348, 3.036, 8.195], [1.243, 9.675, 5.469], [7.447, 4.955, 10.012], [0.681, 5.601, 10.902], [0.204, 8.68, 6.245], [3.35, 8.048, 11.708], [7.38, 2.151, 12.989], [2.822, 10.526, 11.928], [0.598, 6.688, 9.711], [4.457, 6.346, 7.314], [6.042, 2.892, 13.388], [3.66, 6.378, 11.282], [7.862, 9.688, 6.415], [9.864, 2.401, 6.158], [2.289, 5.355, 11.351], [4.021, 10.445, 8.354], [7.293, 3.114, 5.747], [2.915, 6.08, 5.221], [0.446, 2.674, 9.706], [3.371, 5.82, 8.377], [4.822, 3.277, 6.665], [7.117, 3.914, 8.775], [9.72, 1.625, 9.815], [1.555, 5.878, 6.111], [6.761, 6.247, 10.763], [3.652, 4.265, 8.794], [3.831, 10.454, 5.234], [1.917, 5.953, 7.692], [3.85, 1.557, 8.444], [6.113, 4.17, 6.193], [2.075, 1.486, 11.998], [6.806, 7.649, 9.944], [10.404, 5.96, 12.228], [7.486, 0.649, 13.76], [1.891, 1.73, 6.087], [5.171, 9.845, 7.373], [1.698, 1.983, 10.51], [8.015, 0.734, 6.903], [0.844, 2.901, 6.592], [7.226, 7.102, 13.696], [9.223, 9.119, 5.737], [2.683, 10.059, 7.519], [0.941, 3.118, 8.205], [0.281, 8.249, 9.348], [7.778, 8.76, 9.246], [2.395, 0.167, 6.032], [3.831, 6.088, 13.05], [7.81, 9.655, 16.53], [8.362, 2.306, 6.724], [1.382, 9.111, 10.192], [4.749, 7.971, 5.315], [0.517, 7.113, 5.854], [4.431, 6.442, 5.7], [9.244, 8.338, 9.757], [0.293, 8.938, 7.852], [0.139, 4.085, 10.492], [5.069, 9.499, 5.774], [7.455, 7.416, 17.843], [6.638, 2.308, 18.314], [9.242, 0.666, 16.948], [3.727, 9.339, 20.692], [4.844, 7.591, 20.981], [6.21, 0.588, 22.453], [2.093, 7.281, 18.029], [3.726, 5.844, 20.692], [4.842, 0.59, 20.978], [0.861, 3.985, 14.174], [0.103, 2.551, 16.735], [7.508, 9.333, 22.081], [3.727, 2.342, 20.69], [10.244, 4.07, 18.891], [8.978, 5.837, 20.692], [6.254, 2.334, 20.494], [8.652, 0.584, 22.503], [8.041, 2.241, 16.846], [8.898, 7.725, 16.431], [2.259, 9.338, 22.085], [0.663, 5.851, 18.318], [3.403, 4.092, 22.504], [5.024, 4.057, 18.868], [5.29, 2.334, 16.806], [8.652, 4.082, 22.502], [4.842, 4.093, 20.978], [8.657, 7.586, 22.509], [7.504, 2.333, 22.079], [4.035, 0.626, 16.757], [10.058, 0.643, 15.168], [5.086, 7.652, 18.88], [2.257, 2.34, 22.08], [3.852, 7.823, 17.17], [0.961, 4.09, 22.454], [8.979, 9.333, 20.692], [1.044, 9.121, 18.356], [4.801, 0.374, 14.863], [10.096, 7.585, 20.984], [10.092, 4.085, 20.979], [1.008, 9.329, 20.501], [7.507, 5.834, 22.081], [0.172, 0.596, 18.627], [6.573, 9.433, 18.351], [3.408, 7.592, 22.511], [1.162, 2.549, 18.401], [10.226, 7.597, 18.934], [10.316, 9.07, 16.827], [5.196, 0.527, 18.74], [6.255, 9.332, 20.497], [6.215, 7.586, 22.455], [3.858, 3.803, 17.128], [2.056, 4.429, 17.813], [6.211, 4.088, 22.453], [2.256, 5.84, 22.084], [3.007, 2.056, 18.035], [1.004, 2.334, 20.496], [7.482, 4.299, 18.183], [0.958, 2.142, 14.796], [6.255, 5.835, 20.496], [2.755, 9.64, 17.438], [1.005, 5.834, 20.499], [3.71, 7.495, 15.279], [5.277, 9.301, 16.791], [3.403, 0.591, 22.503], [8.976, 2.333, 20.689], [3.813, 4.078, 15.123], [0.965, 7.585, 22.46], [0.961, 0.59, 22.454], [7.772, 0.538, 18.68], [6.264, 5.814, 18.406], [6.782, 5.939, 14.739], [10.093, 0.584, 20.979], [4.779, 5.795, 16.984], [9.804, 4.349, 13.004], [2.965, 2.564, 12.817], [7.504, 6.498, 12.224], [4.417, 2.236, 14.115], [8.456, 7.854, 14.5], [9.816, 5.901, 16.8], [9.07, 3.95, 17.038], [7.558, 1.824, 11.378], [8.801, 2.81, 13.454], [9.482, 0.455, 13.333], [4.025, 8.167, 13.504], [0.792, 1.261, 12.969], [2.689, 1.628, 15.568], [2.519, 4.498, 13.218], [6.496, 9.889, 14.824], [4.816, 5.743, 14.764]]}, "run_times": ["melt and quench of 2 cells with the learned potential PET-MAD, 64 runs (161 atoms): 1,972 to 5,791 s each on 4 vCPUs (AMD EPYC, Intel Xeon).", "r²SCAN relaxation, 128 runs (161 atoms): 85 to 767 s each on 16 vCPUs (AMD EPYC, Intel Xeon).", "HSE06 single point, 4 runs (161 atoms): 411 to 1,130 s each on 16 vCPUs (AMD EPYC, Intel Xeon)."]}